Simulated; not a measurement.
{"formula": "Th3MoN6", "space_group": "Cmc2_1", "property": "effective masses", "method": {"name": "r²SCAN without spin–orbit coupling or phonons, as the bare bands' conductivity masses, averaged over each edge's carriers at 300 K", "program": "The DFT code and BoltzTraP2 26.3.1"}, "notes": ["A carrier's mass is the harmonic mean over directions.", "The distance to the next band is the least at one k-point, among the states within 0.1 eV of the edge.", "In reality an actinide's 5f bands are much changed by spin–orbit coupling and by correlation, which are left out, so the figures for any edge that is made of them are only a rough guide.", "Coordinates of k are in the reciprocal axes of the conventional cell.", "The remaining notes are on the crystal's structure and ground state.", "The gap in r²SCAN is typically 20 to 30% too narrow, by our tests."], "caution": "Some of these results are doubtful; see the notes after them.", "values": {"electron_mass_mₑ": 3.1, "electron_masses_by_direction_mₑ": {"along c": 2.3, "along a": 3.6, "along b": 3.8}, "electron_density_of_states_mass_mₑ": 5.4, "effective_density_of_conduction_states_at_300_K_per_cm3": 3.1e+20, "conduction_bottom_at": "near k = (0, 0, 0.27)", "distance_to_the_next_conduction_band_eV": 0.0, "hole_mass_mₑ": 2.0, "hole_masses_by_direction_mₑ": {"along c": 0.9, "along b": 3.4, "along a": 14}, "hole_density_of_states_mass_mₑ": 3.8, "effective_density_of_valence_states_at_300_K_per_cm3": 1.9e+20, "valence_top_at": "near k = (0.67, 0, 0)", "distance_to_the_next_valence_band_eV": 0.12}, "structure": {"cell": {"a": 9.407, "b": 11.935, "c": 5.736}, "sites": [["Th", "4a", 0, 0.1018, 0], ["Th", "8b", 0.2001, 0.3956, 0.0258], ["Mo", "4a", 0, 0.3054, 0.5679], ["N", "4a", 0, 0.2899, 0.239], ["N", "4a", 0, 0.4494, 0.6855], ["N", "8b", 0.1511, 0.2411, 0.7251], ["N", "8b", 0.1594, 0.008, 0.267]], "relaxed_in": "r²SCAN", "starting_structure": "a calculated one from the Open Quantum Materials Database"}, "ground_state": {"method": "r²SCAN", "program": "dft", "energy_above_hull_meV_per_atom": 0, "magnetic_order": "none"}, "notes_on_the_results": {"on_the_method": {"known_error": "We have no test on bands as narrow as its electrons', whose masses depend strongly on the functional, and whose real carriers often hop as small polarons."}}, "run_times": {"this_property": ["r²SCAN single point with band energies, 6 runs (20 atoms, 32 k-points): from 9 s (bands at 31 k-points) to 98 s (bands at 320 k-points) on 16 vCPUs, summing to 4.0 min.", "r²SCAN single point with band energies (20 atoms, 32 k-points, bands at 2 k-points): 28 s on 4 vCPUs (Intel Xeon).", "BoltzTraP2, band interpolation and Boltzmann transport (20 atoms, 9 bands, 521 irreducible k-points): 14 s on 4 vCPUs (Intel Xeon).", "Together these used 67 vCPU-minutes."]}}